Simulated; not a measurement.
{"formula": "Sc2Mg8Ag", "space_group": "P4/mmm", "property": "plasma frequency and Fermi velocity", "method": {"name": "r²SCAN", "program": "The DFT code and BoltzTraP2 26.3.1", "known_error": "In our tests on 28 metals, its plasma frequencies missed the measured ones by 13% in the median and were mostly too high, most of all in the magnets Fe and FeSn, at 1.7 and 2.6 times the measured."}, "notes": ["BoltzTraP2 interpolated the bands from 544 irreducible k-points. The sums over the Fermi surface are at 300 K, without spin–orbit coupling. The plasma frequency is Drude's, unscreened. All electrons are taken to have one mean free path λ, which isn't calculated. Correlations that make electrons heavier are left out."], "structure": {"cell": {"a": 4.763, "c": 10.998}, "sites": [["Sc", "2g", 0, 0, 0.3184], ["Mg", "2e", 0, 0.5, 0.5], ["Mg", "2h", 0.5, 0.5, 0.3239], ["Mg", "4i", 0, 0.5, 0.1366], ["Ag", "1a", 0, 0, 0]], "relaxed_in": "r²SCAN", "starting_structure": "a calculated one from the Alexandria database"}, "values": {"plasma_frequency_eV": 4.03, "rms_fermi_velocity_1e5_m_per_s": 5.3, "resistivity_times_mean_free_path_1e-16_ohm_m2": 17.0, "lowest_plasma_frequency_eV": 3.68, "highest_plasma_frequency_eV": 4.19, "resistivity_times_mean_free_path_along_best_axis_1e-16_ohm_m2": 15.5, "resistivity_times_mean_free_path_along_worst_axis_1e-16_ohm_m2": 20.8}, "ground_state": {"method": "r²SCAN", "program": "dft", "energy_above_hull_meV_per_atom": 31, "magnetic_order": "none"}, "notes_on_the_results": {"notes": ["The plasma frequency is 4.19 eV in the ab plane and 3.68 along c, with a root mean square of 4.03. On their own k-mesh, these sums have 0.50 states per eV and atom at the Fermi level.", "The resistivity times λ is 15.5 × 10⁻¹⁶ Ω m² in the ab plane and 20.8 along c, with a harmonic mean of 17.0."]}, "run_times": {"this_property": ["r²SCAN single point with band energies (11 atoms, 192 k-points, bands at 40 k-points): 17 s on 4 vCPUs (AMD EPYC).", "r²SCAN single point with band energies, 6 runs (11 atoms, 192 k-points): from 9 s (bands at 92 k-points) to 15 s (bands at 320 k-points) on 16 vCPUs (AMD EPYC), summing to 76 s.", "BoltzTraP2, band interpolation and Boltzmann transport, 4 runs (11 atoms): from 4 s (8 bands, 216 irreducible k-points) to 7 s (8 bands, 40 irreducible k-points) on 4 vCPUs (AMD EPYC), summing to 23 s.", "Together these used 23 vCPU-minutes."]}}